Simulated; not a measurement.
{"material": "amorphous Ge₃₀As₇S₃₅Te₂₈", "nominal_atomic_percent": {"As": 7.0, "Ge": 30.0, "S": 35.0, "Te": 28.0}, "how_its_cells_were_made": "A learned potential (a NEP) cooled 6 melts of about 100 atoms (starting temperature 1200 K) at 0.7 K/ps, under 0.3 GPa, and another, PET-MAD, annealed them. VASP, in r²SCAN+rVV10 without spin, then relaxed each glass's atoms and volume at 0 K. The melts were cooled under a load, which was chosen to bring six trial glasses near their measured densities. So fast a quench leaves more disorder than a real glass has, and the composition may really crystallise or unmix.", "cell": "Number 1 of 6. One cell's values scatter about the glass's.", "atoms_in_the_cell": {"As": 6, "Ge": 30, "S": 35, "Te": 28}, "structure": {"method": "A learned potential's quench, last relaxed in r²SCAN+rVV10 by our DFT code.", "cubic_cell_side_angstrom": 14.335, "positions_angstrom": {"As": [[3.69, 14.15, 2.89], [4.43, 8.78, 11.53], [2.0, 6.86, 1.97], [7.0, 6.53, 4.13], [8.7, 5.81, 11.35], [7.3, 5.85, 8.42]], "Ge": [[1.8, 6.79, 4.46], [11.71, 1.73, 5.69], [0.31, 11.67, 14.21], [14.31, 4.21, 0.61], [1.22, 9.74, 12.8], [7.91, 10.91, 7.64], [0.47, 2.61, 6.66], [8.3, 1.36, 4.01], [2.6, 1.81, 7.82], [13.47, 8.82, 6.98], [1.36, 13.59, 3.39], [8.67, 3.81, 1.57], [14.13, 1.16, 3.24], [2.78, 9.2, 6.98], [10.19, 3.78, 7.63], [10.76, 10.56, 5.62], [7.34, 13.05, 10.55], [3.07, 5.74, 7.69], [13.97, 4.91, 7.35], [11.72, 11.03, 11.84], [7.93, 8.72, 4.8], [10.14, 13.99, 11.11], [3.69, 13.12, 0.61], [8.01, 12.18, 4.35], [6.99, 8.11, 0.28], [5.5, 0.86, 12.62], [9.16, 1.49, 13.72], [2.03, 3.97, 11.4], [3.4, 12.7, 5.89], [11.1, 7.86, 11.52]], "S": [[8.61, 12.89, 12.39], [0.9, 9.5, 8.15], [8.79, 5.44, 6.79], [5.3, 13.94, 10.74], [9.75, 3.8, 14.0], [7.05, 10.35, 3.52], [10.15, 10.98, 7.74], [7.78, 4.22, 9.95], [2.05, 4.69, 1.45], [12.97, 10.62, 5.72], [10.17, 8.6, 4.78], [10.23, 12.16, 4.21], [9.83, 2.19, 2.66], [12.23, 0.35, 4.03], [13.18, 1.21, 7.31], [5.75, 13.67, 14.27], [10.74, 1.56, 11.93], [4.16, 7.68, 7.94], [1.13, 5.95, 8.72], [4.33, 12.24, 3.91], [1.22, 13.09, 5.59], [2.97, 5.18, 5.51], [11.54, 3.93, 5.61], [9.92, 9.86, 11.37], [2.56, 8.89, 4.79], [11.94, 12.8, 10.49], [7.16, 12.59, 6.39], [8.75, 14.24, 9.35], [6.89, 11.04, 9.61], [7.5, 13.82, 2.96], [8.27, 7.43, 9.79], [7.18, 8.94, 6.91], [0.74, 2.82, 4.41], [7.14, 2.29, 12.58], [3.96, 11.07, 7.34]], "Te": [[6.19, 3.07, 1.48], [6.31, 3.0, 4.23], [12.72, 5.28, 2.3], [5.77, 10.18, 13.43], [4.27, 3.68, 8.74], [12.04, 11.7, 14.33], [3.39, 2.21, 13.33], [11.34, 8.04, 8.29], [1.75, 0.26, 9.65], [9.34, 0.94, 6.36], [13.98, 5.07, 12.57], [13.51, 1.77, 0.8], [9.21, 9.37, 0.77], [2.88, 10.87, 11.11], [4.52, 0.56, 6.62], [10.75, 7.38, 14.12], [1.72, 13.83, 13.38], [13.84, 7.69, 1.65], [13.63, 6.72, 5.36], [6.62, 6.07, 13.06], [2.62, 7.45, 12.82], [9.19, 6.01, 2.84], [13.54, 9.3, 11.11], [0.76, 11.22, 2.43], [3.64, 10.51, 0.91], [0.12, 2.25, 10.72], [5.41, 7.49, 2.29], [12.13, 5.51, 9.18]]}}, "density": {"method": "The volume that VASP's r²SCAN+rVV10 gave after the learned potential's quench.", "known_error": "It was about 4% under the measured density in 32 chalcogenide glasses and films.", "g_per_cm3": 4.13}, "thermal_conductivity": {"method": "Calculated by the harmonic theory of Allen and Feldman, in r²SCAN+rVV10 without spin, by our plane-wave PAW DFT code. That relaxed the cell's atoms again at its volume, to 0.003 eV/Å, and found its force constants by perturbation theory, at 300 eV and Γ. They were interpolated to 4×4×4 wavevectors, with the long-ranged forces of the Born charges. A mode's diffusivity sums its couplings to the others by the heat flux, and we gave that sum's delta function a Gaussian's standard deviation of 0.47 meV, which is four spacings of the lower half of the modes. The modes have Bose–Einstein statistics, and the structure is frozen at every temperature. Anharmonicity, the long free paths of sound waves, any electrons' heat and a film's interfaces are left out.", "known_error": "It usually reads low, and it failed its check on changes. For about 35 chalcogenide glasses and films at room temperature, it gave a median of about 0.75 of the measured value, and 0.6 to 1.15 for eight in ten. Most bulk selenides read about 0.7, as did Ge₂Sb₂Te₅, the best-measured film, while one laboratory's films and two Te-rich glasses mostly read high. It followed the changes among bulk Ge–Ga–Se glasses, but among like tellurides it did worse than assuming none. Other temperatures are unchecked, and many such glasses soften or crystallise below 600 K.", "at_300_k_w_per_m_k": 0.145, "along_x_y_and_z_at_300_k_w_per_m_k": [0.13, 0.158, 0.146], "by_temperature_w_per_m_k": {"100 K": 0.128, "150 K": 0.137, "200 K": 0.141, "250 K": 0.143, "300 K": 0.145, "400 K": 0.146, "500 K": 0.147, "600 K": 0.147}}, "dielectric_response": {"method": "Perturbation theory in r²SCAN+rVV10 by our DFT code, on one shifted k-point, with the ions' part from the harmonic modes at Γ. One soft mode can dominate that part in a cell.", "known_error": "These weren't checked against measurements, and defect levels in a quenched cell's gap can inflate them. In 99 chalcogenide cells the electronic constant was a median 6% above that of a method in VASP, and the static one 9%. In this cell, the program warned that the k-points may be too few for this response.", "electronic_dielectric_constant": 8.69, "static_dielectric_constant": 13.9, "mean_born_charges_e": {"As": 1.22, "Ge": 2.31, "S": -1.67, "Te": -0.66}}, "run_times": ["r²SCAN+rVV10 relaxation, perturbation theory with a field and Allen–Feldman sums in our DFT code (99 atoms): 811 s on 16 vCPUs (AMD EPYC)."]}